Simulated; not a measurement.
{"formula": "WTe2", "space_group": "R3m", "property": "band gap under pressure", "method": {"name": "r²SCAN+rVV10, from cells of slightly less and more volume with the shape and atoms relaxed, at 0 K", "program": "dft", "known_error": "In our tests of r²SCAN on nine mostly stiff crystals without moments, the gap's dE/d ln V was on average 1.0 eV from the measured one and its dE/dP 7 meV per GPa, though a soft crystal's error per GPa can be many times that."}, "notes": ["Its molecules, chains or layers are only weakly bound to one another, so the modulus, and any slope per GPa, is rough.", "The slopes leave out spin–orbit coupling, which can change them.", "The remaining notes are on the crystal's structure and ground state.", "Without spin–orbit coupling, a narrow gap in r²SCAN+rVV10 of a compound of Sb, Te, Hg or Tl can be too wide as well as too narrow.", "With spin–orbit coupling a gap in r²SCAN+rVV10 is usually too narrow, so it needn't be nearer the real one than the gap without."], "caution": "The crystal's structure or ground state is in some doubt; see the notes after the results.", "structure": {"cell": {"a": 3.543, "c": 21.452}, "sites": [["W", "3a", 0, 0, 0], ["Te", "3a", 0, 0, 0.2496], ["Te", "3a", 0, 0, 0.4172]], "relaxed_in": "r²SCAN+rVV10", "starting_structure": "a calculated one from the Open Quantum Materials Database"}, "values": {"gap_slope_with_pressure_meV_per_GPa": null, "gap_slope_with_log_volume_eV": null, "least_direct_gap_slope_with_log_volume_eV": -1.16, "hydrostatic_bulk_modulus_GPa": 32.2}, "ground_state": {"method": "r²SCAN+rVV10", "program": "dft", "energy_above_hull_meV_per_atom": 35, "band_gap_eV": 1.06, "band_gap_with_spin_orbit_eV": 0.78, "magnetic_order": "none"}, "notes_on_the_results": {"notes": ["With 2% less and more volume (steps of 0.02 in ln V), and the shape and atoms relaxed, the pressure changes by +0.72 and −0.57 GPa, which is a bulk modulus of 32.2 GPa. Each 1% of volume changes a by 0.13% and c by 0.74%.", "The r²SCAN+rVV10 gap changes by −64 meV when squeezed and by +42 meV when stretched. Those make no single slope, as the bottom of the conduction bands moves to another k-point when stretched. The squeezed side alone gives a dE/d ln V of 3.22 eV and the stretched side 2.10, and neither counts as a result.", "The least direct gap changes by +23 meV when squeezed and by −24 meV when stretched, so its dE/d ln V is −1.16 eV and its dE/dP is 35.9 meV per GPa.", "The remaining notes are on the crystal's structure and ground state.", "The crystal lies 35 meV per atom above another structure of this formula, one from the Materials Project in space group Pmn2_1."]}, "run_times": {"this_property": ["r²SCAN+rVV10 relaxation in a fixed cell, 5 runs (3 atoms, 578 k-points): from 9 s (1 step) to 15 s (3 steps) on 4 vCPUs (Intel Xeon), summing to 59 s.", "r²SCAN+rVV10 single point with band energies, 3 runs (3 atoms, 196 k-points, bands at 38 k-points): 5 s each on 4 vCPUs (Intel Xeon), summing to 15 s.", "Together these used 4.9 vCPU-minutes."]}}